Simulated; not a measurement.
{"material": "amorphous Si₀.₇B₀.₃O₁.₈₅ on GaN", "family": "amorphous insulators on GaN and silicon carbide", "design": {"channel": "GaN", "host": "Si", "guest": "B", "share": 0.3, "nitrogen": 0}, "what": "one periodic stack of amorphous Si₀.₇B₀.₃O₁.₈₅ and GaN(0001), with two interfaces", "formula": "Ga120B14H18N120O94Si32", "method": "Quenched from the melt with the learned potential PET-MAD, and partly relaxed in r²SCAN with the channel's inner planes held. The barriers use this stack's line-up, HSE06 edges for the channel, and dielectric-dependent PBE0 edges for the vibrating glass. The channel is two mirrored halves, whose backs are capped with hydrogen and face each other across a gap.", "check_against_measurements": {"summary": "Barriers for holes were compared with 18 photoemission values from three groups, mostly of simple oxides on GaN. A change of insulator within one group's values was 0.63 eV off, against 1.03 eV for predicting no change, but among the metal oxides alone it was hardly better than predicting no change. Barriers for electrons failed the same check (1.6 eV off, no better than no change), and oxynitrides, the interface's own dipole and the other properties are unchecked.", "properties": {"barrier for holes": {"bar": "missed, with an error in a change of 0.63 eV, where 0.5 was allowed and predicting no change gives 1.03", "least_change_taken_as_resolved": "0.65 eV"}}, "failed": {"barrier for electrons": "an error in a change of 1.63 eV, against a bar of 0.50 and 1.60 for predicting no change"}}, "known_limit": "Against 12 measured cases on GaN and SiC, ten of this method's conduction edges were within about 0.8 eV, as often high as low. MgO's was about 3 eV too low, and that of an oxide of Al and Ti 1.5 eV too high. So a change in the barrier for electrons between insulators was no better than predicting none.", "caveats": ["By our own rule, a cell is partly crystallised if its cations' strongest Bragg peak is over half a perfect crystal's. Glassy ones have 0.15 to 0.4 of it, and some lie between.", "The hybrid's gaps of these glasses can miss those of real films by about 2 eV either way. Silica's is 9.9 eV against a measured 8.9 (Afanas'ev and Stesmans, 2000), and MgO's barriers on GaN are 2.3 eV for holes and 0.1 for electrons, against a measured 1.2 and 2.8 (Supardan and colleagues, 2019)."], "against_photoemission": "This very pair wasn't compared. In the check's SiO₂ on GaN, the barrier for holes is within 0.1 eV of the median of 2 series of measurements (whose values span 1.2 eV). This design may miss by another amount.", "quench_ps": 13.8, "partly_crystallised": false, "strongest_bragg_peak_of_the_cations": 0.272, "barriers_ev": {"electrons": 5.284, "holes": 1.838}, "r2scan_gap_at_one_k_point_ev": 0.193, "largest_force_left_ev_angstrom": 0.076, "structure_from_learned_potential": {"lattice_angstrom": [[9.567, 5.524, 0.0], [-9.567, 5.524, 0.0], [0.0, 0.0, 48.933]], "sites_fractional": [["Ga", 0.004, 0.5028, 0.5661], ["Ga", 0.1607, 0.8272, 0.5714], ["Ga", 0.9993, 0.0034, 0.5706], ["Ga", 0.1696, 0.3346, 0.5719], ["Ga", 0.3399, 0.6717, 0.5722], ["Ga", 0.3287, 0.1557, 0.576], ["Ga", 0.4953, 0.5024, 0.5744], ["Ga", 0.6706, 0.8387, 0.5728], ["Ga", 0.5011, 0.9975, 0.5717], ["Ga", 0.6655, 0.335, 0.5739], ["Ga", 0.8318, 0.6683, 0.5707], ["Ga", 0.835, 0.1682, 0.5744], ["N", 0.1733, 0.667, 0.5584], ["N", 0.3304, 0.9935, 0.5599], ["N", 0.1709, 0.1669, 0.5599], ["N", 0.3317, 0.5023, 0.5597], ["N", 0.5034, 0.8328, 0.5588], ["N", 0.4943, 0.3311, 0.5626], ["N", 0.6649, 0.6665, 0.5605], ["N", 0.8346, 0.005, 0.5588], ["N", 0.6682, 0.1694, 0.5615], ["N", 0.8346, 0.5009, 0.5595], ["N", 0.9982, 0.8356, 0.5595], ["N", 0.0009, 0.3343, 0.5593], ["Ga", 0.1694, 0.668, 0.5187], ["Ga", 0.3332, 0.0001, 0.5202], ["Ga", 0.1684, 0.1668, 0.5202], ["Ga", 0.3332, 0.5005, 0.52], ["Ga", 0.5006, 0.8332, 0.5196], ["Ga", 0.498, 0.3326, 0.5215], ["Ga", 0.6654, 0.6667, 0.5203], ["Ga", 0.833, 0.0007, 0.5197], ["Ga", 0.6675, 0.1672, 0.5208], ["Ga", 0.8319, 0.4995, 0.5192], ["Ga", 0.9999, 0.8341, 0.5195], ["Ga", 0.9999, 0.3315, 0.5194], ["N", 0.0, 0.5, 0.5072], ["N", 0.1667, 0.8333, 0.5072], ["N", 0.0, 0.0, 0.5072], ["N", 0.1667, 0.3333, 0.5072], ["N", 0.3333, 0.6667, 0.5072], ["N", 0.3333, 0.1667, 0.5072], ["N", 0.5, 0.5, 0.5072], ["N", 0.6667, 0.8333, 0.5072], ["N", 0.5, 0.0, 0.5072], ["N", 0.6667, 0.3333, 0.5072], ["N", 0.8333, 0.6667, 0.5072], ["N", 0.8333, 0.1667, 0.5072], ["Ga", 0.0, 0.5, 0.4672], ["Ga", 0.1667, 0.8333, 0.4672], ["Ga", 0.0, 0.0, 0.4672], ["Ga", 0.1667, 0.3333, 0.4672], ["Ga", 0.3333, 0.6667, 0.4672], ["Ga", 0.3333, 0.1667, 0.4672], ["Ga", 0.5, 0.5, 0.4672], ["Ga", 0.6667, 0.8333, 0.4672], ["Ga", 0.5, 0.0, 0.4672], ["Ga", 0.6667, 0.3333, 0.4672], ["Ga", 0.8333, 0.6667, 0.4672], ["Ga", 0.8333, 0.1667, 0.4672], ["N", 0.1667, 0.6667, 0.4542], ["N", 0.3333, 1.0, 0.4542], ["N", 0.1667, 0.1667, 0.4542], ["N", 0.3333, 0.5, 0.4542], ["N", 0.5, 0.8333, 0.4542], ["N", 0.5, 0.3333, 0.4542], ["N", 0.6667, 0.6667, 0.4542], ["N", 0.8333, 1.0, 0.4542], ["N", 0.6667, 0.1667, 0.4542], ["N", 0.8333, 0.5, 0.4542], ["N", 0.0, 0.8333, 0.4542], ["N", 1.0, 0.3333, 0.4542], ["Ga", 0.1667, 0.6667, 0.4142], ["Ga", 0.3333, 1.0, 0.4142], ["Ga", 0.1667, 0.1667, 0.4142], ["Ga", 0.3333, 0.5, 0.4142], ["Ga", 0.5, 0.8333, 0.4142], ["Ga", 0.5, 0.3333, 0.4142], ["Ga", 0.6667, 0.6667, 0.4142], ["Ga", 0.8333, 1.0, 0.4142], ["Ga", 0.6667, 0.1667, 0.4142], ["Ga", 0.8333, 0.5, 0.4142], ["Ga", 0.0, 0.8333, 0.4142], ["Ga", 1.0, 0.3333, 0.4142], ["N", 0.0, 0.5, 0.4011], ["N", 0.1667, 0.8333, 0.4011], ["N", 0.0, 0.0, 0.4011], ["N", 0.1667, 0.3333, 0.4011], ["N", 0.3333, 0.6667, 0.4011], ["N", 0.3333, 0.1667, 0.4011], ["N", 0.5, 0.5, 0.4011], ["N", 0.6667, 0.8333, 0.4011], ["N", 0.5, 0.0, 0.4011], ["N", 0.6667, 0.3333, 0.4011], ["N", 0.8333, 0.6667, 0.4011], ["N", 0.8333, 0.1667, 0.4011], ["Ga", 0.0, 0.5, 0.3611], ["Ga", 0.1667, 0.8333, 0.3611], ["Ga", 0.0, 0.0, 0.3611], ["Ga", 0.1667, 0.3333, 0.3611], ["Ga", 0.3333, 0.6667, 0.3611], ["Ga", 0.3333, 0.1667, 0.3611], ["Ga", 0.5, 0.5, 0.3611], ["Ga", 0.6667, 0.8333, 0.3611], ["Ga", 0.5, 0.0, 0.3611], ["Ga", 0.6667, 0.3333, 0.3611], ["Ga", 0.8333, 0.6667, 0.3611], ["Ga", 0.8333, 0.1667, 0.3611], ["N", 0.1667, 0.6667, 0.348], ["N", 0.3333, 1.0, 0.348], ["N", 0.1667, 0.1667, 0.348], ["N", 0.3333, 0.5, 0.348], ["N", 0.5, 0.8333, 0.348], ["N", 0.5, 0.3333, 0.348], ["N", 0.6667, 0.6667, 0.348], ["N", 0.8333, 1.0, 0.348], ["N", 0.6667, 0.1667, 0.348], ["N", 0.8333, 0.5, 0.348], ["N", 0.0, 0.8333, 0.348], ["N", 1.0, 0.3333, 0.348], ["H", 0.3333, 1.0, 0.3272], ["H", 0.1667, 0.1667, 0.3272], ["H", 0.3333, 0.5, 0.3272], ["H", 0.5, 0.8333, 0.3272], ["H", 0.6667, 0.6667, 0.3272], ["H", 0.6667, 0.1667, 0.3272], ["H", 0.8333, 0.5, 0.3272], ["H", 0.0, 0.8333, 0.3272], ["H", 1.0, 0.3333, 0.3272], ["Ga", 0.0032, 0.4953, 0.995], ["Ga", 0.1655, 0.8307, 0.9954], ["Ga", 0.0056, 0.0082, 0.0002], ["Ga", 0.1732, 0.3301, 0.0028], ["Ga", 0.338, 0.664, 0.9994], ["Ga", 0.3286, 0.1554, 0.0005], ["Ga", 0.5004, 0.4983, 0.0046], ["Ga", 0.675, 0.8344, 0.9984], ["Ga", 0.5138, 0.0025, 0.0003], ["Ga", 0.6738, 0.3354, 0.9991], ["Ga", 0.8326, 0.6619, 0.9974], ["Ga", 0.8302, 0.1669, 0.0054], ["N", 0.1681, 0.6628, 0.0105], ["N", 0.3387, 0.9906, 0.0123], ["N", 0.1693, 0.1621, 0.0155], ["N", 0.3355, 0.4981, 0.0147], ["N", 0.5074, 0.8316, 0.0122], ["N", 0.4989, 0.3281, 0.0115], ["N", 0.6677, 0.6652, 0.0131], ["N", 0.8361, 0.0028, 0.0136], ["N", 0.6698, 0.1735, 0.0155], ["N", 0.8424, 0.5015, 0.0121], ["N", 0.9984, 0.8347, 0.0105], ["N", 0.0033, 0.3317, 0.0126], ["Ga", 0.1661, 0.6661, 0.0512], ["Ga", 0.3333, 0.9969, 0.0523], ["Ga", 0.1666, 0.1653, 0.0542], ["Ga", 0.3334, 0.5005, 0.0542], ["Ga", 0.5011, 0.8329, 0.0524], ["Ga", 0.4998, 0.3313, 0.053], ["Ga", 0.6683, 0.6678, 0.0531], ["Ga", 0.8338, 0.9994, 0.0536], ["Ga", 0.666, 0.1676, 0.0545], ["Ga", 0.8358, 0.5008, 0.0519], ["Ga", 0.0002, 0.8332, 0.0516], ["Ga", 0.0011, 0.3353, 0.0532], ["N", 0.0, 0.5, 0.0662], ["N", 0.1667, 0.8333, 0.0662], ["N", 0.0, 0.0, 0.0662], ["N", 0.1667, 0.3333, 0.0662], ["N", 0.3333, 0.6667, 0.0662], ["N", 0.3333, 0.1667, 0.0662], ["N", 0.5, 0.5, 0.0662], ["N", 0.6667, 0.8333, 0.0662], ["N", 0.5, 0.0, 0.0662], ["N", 0.6667, 0.3333, 0.0662], ["N", 0.8333, 0.6667, 0.0662], ["N", 0.8333, 0.1667, 0.0662], ["Ga", 0.0, 0.5, 0.1062], ["Ga", 0.1667, 0.8333, 0.1062], ["Ga", 0.0, 0.0, 0.1062], ["Ga", 0.1667, 0.3333, 0.1062], ["Ga", 0.3333, 0.6667, 0.1062], ["Ga", 0.3333, 0.1667, 0.1062], ["Ga", 0.5, 0.5, 0.1062], ["Ga", 0.6667, 0.8333, 0.1062], ["Ga", 0.5, 0.0, 0.1062], ["Ga", 0.6667, 0.3333, 0.1062], ["Ga", 0.8333, 0.6667, 0.1062], ["Ga", 0.8333, 0.1667, 0.1062], ["N", 0.1667, 0.6667, 0.1192], ["N", 0.3333, 1.0, 0.1192], ["N", 0.1667, 0.1667, 0.1192], ["N", 0.3333, 0.5, 0.1192], ["N", 0.5, 0.8333, 0.1192], ["N", 0.5, 0.3333, 0.1192], ["N", 0.6667, 0.6667, 0.1192], ["N", 0.8333, 1.0, 0.1192], ["N", 0.6667, 0.1667, 0.1192], ["N", 0.8333, 0.5, 0.1192], ["N", 0.0, 0.8333, 0.1192], ["N", 1.0, 0.3333, 0.1192], ["Ga", 0.1667, 0.6667, 0.1592], ["Ga", 0.3333, 1.0, 0.1592], ["Ga", 0.1667, 0.1667, 0.1592], ["Ga", 0.3333, 0.5, 0.1592], ["Ga", 0.5, 0.8333, 0.1592], ["Ga", 0.5, 0.3333, 0.1592], ["Ga", 0.6667, 0.6667, 0.1592], ["Ga", 0.8333, 1.0, 0.1592], ["Ga", 0.6667, 0.1667, 0.1592], ["Ga", 0.8333, 0.5, 0.1592], ["Ga", 0.0, 0.8333, 0.1592], ["Ga", 1.0, 0.3333, 0.1592], ["N", 0.0, 0.5, 0.1723], ["N", 0.1667, 0.8333, 0.1723], ["N", 0.0, 0.0, 0.1723], ["N", 0.1667, 0.3333, 0.1723], ["N", 0.3333, 0.6667, 0.1723], ["N", 0.3333, 0.1667, 0.1723], ["N", 0.5, 0.5, 0.1723], ["N", 0.6667, 0.8333, 0.1723], ["N", 0.5, 0.0, 0.1723], ["N", 0.6667, 0.3333, 0.1723], ["N", 0.8333, 0.6667, 0.1723], ["N", 0.8333, 0.1667, 0.1723], ["Ga", 0.0, 0.5, 0.2123], ["Ga", 0.1667, 0.8333, 0.2123], ["Ga", 0.0, 0.0, 0.2123], ["Ga", 0.1667, 0.3333, 0.2123], ["Ga", 0.3333, 0.6667, 0.2123], ["Ga", 0.3333, 0.1667, 0.2123], ["Ga", 0.5, 0.5, 0.2123], ["Ga", 0.6667, 0.8333, 0.2123], ["Ga", 0.5, 0.0, 0.2123], ["Ga", 0.6667, 0.3333, 0.2123], ["Ga", 0.8333, 0.6667, 0.2123], ["Ga", 0.8333, 0.1667, 0.2123], ["N", 0.1667, 0.6667, 0.2254], ["N", 0.3333, 1.0, 0.2254], ["N", 0.1667, 0.1667, 0.2254], ["N", 0.3333, 0.5, 0.2254], ["N", 0.5, 0.8333, 0.2254], ["N", 0.5, 0.3333, 0.2254], ["N", 0.6667, 0.6667, 0.2254], ["N", 0.8333, 1.0, 0.2254], ["N", 0.6667, 0.1667, 0.2254], ["N", 0.8333, 0.5, 0.2254], ["N", 0.0, 0.8333, 0.2254], ["N", 1.0, 0.3333, 0.2254], ["H", 0.3333, 1.0, 0.2462], ["H", 0.1667, 0.1667, 0.2462], ["H", 0.3333, 0.5, 0.2462], ["H", 0.5, 0.8333, 0.2462], ["H", 0.6667, 0.6667, 0.2462], ["H", 0.6667, 0.1667, 0.2462], ["H", 0.8333, 0.5, 0.2462], ["H", 0.0, 0.8333, 0.2462], ["H", 1.0, 0.3333, 0.2462], ["Si", 0.1176, 0.6074, 0.8982], ["O", 0.2046, 0.9396, 0.9205], ["O", 0.2035, 0.3021, 0.9676], ["O", 0.7048, 0.2948, 0.7268], ["O", 0.3313, 0.6617, 0.6989], ["Si", 0.6968, 0.8721, 0.6409], ["O", 0.6005, 0.007, 0.9124], ["O", 0.3661, 0.7541, 0.8266], ["B", 0.3881, 0.8552, 0.6207], ["O", 0.248, 0.6469, 0.9179], ["B", 0.5823, 0.1582, 0.8273], ["O", 0.0587, 0.0991, 0.781], ["Si", 0.686, 0.4669, 0.946], ["O", 0.5944, 0.5222, 0.8178], ["O", 0.4641, 0.5199, 0.693], ["O", 0.1733, 0.6368, 0.8668], ["O", 0.6208, 0.9377, 0.8471], ["O", 0.2532, 0.0642, 0.9682], ["O", 0.3224, 0.0829, 0.6665], ["O", 0.0921, 0.755, 0.9616], ["Si", 0.2673, 0.0734, 0.6981], ["Si", 0.4145, 0.3559, 0.9164], ["B", 0.3001, 0.6977, 0.7237], ["Si", 0.9735, 0.3527, 0.9312], ["O", 0.0078, 0.4344, 0.8055], ["O", 0.6805, 0.5414, 0.7018], ["O", 0.1072, 0.9473, 0.7018], ["O", 0.834, 0.9919, 0.9175], ["O", 0.4741, 0.5482, 0.6092], ["O", 0.8984, 0.8221, 0.7275], ["O", 0.7681, 0.6093, 0.9629], ["O", 0.8162, 0.2255, 0.9254], ["O", 0.1913, 0.3794, 0.6965], ["O", 0.038, 0.6905, 0.9074], ["O", 0.5529, 0.7349, 0.6496], ["Si", 0.4255, 0.6211, 0.6313], ["O", 0.3998, 0.8625, 0.9467], ["O", 0.5087, 0.7262, 0.9186], ["Si", 0.6722, 0.4399, 0.8279], ["O", 0.7485, 0.8513, 0.9644], ["Si", 0.6447, 0.2401, 0.7573], ["O", 0.6975, 0.18, 0.842], ["O", 0.3017, 0.0885, 0.6113], ["O", 0.3313, 0.2629, 0.7645], ["O", 0.9447, 0.5373, 0.7626], ["O", 0.8023, 0.9752, 0.7053], ["B", 0.0207, 0.837, 0.7188], ["O", 0.5124, 0.5012, 0.7727], ["O", 0.6263, 0.6146, 0.8879], ["O", 0.4199, 0.6427, 0.8672], ["O", 0.4639, 0.1185, 0.9347], ["Si", 0.7676, 0.0853, 0.9074], ["O", 0.7727, 0.2799, 0.778], ["O", 0.6322, 0.7171, 0.7178], ["O", 0.9572, 0.4798, 0.7099], ["O", 0.3006, 0.8674, 0.6381], ["O", 0.3067, 0.525, 0.6528], ["Si", 0.2921, 0.6265, 0.8486], ["O", 0.9991, 0.0341, 0.6083], ["O", 0.5504, 0.0732, 0.7538], ["O", 0.8354, 0.9733, 0.803], ["O", 0.9941, 0.4357, 0.9593], ["Si", 0.7637, 0.5012, 0.6296], ["O", 0.5782, 0.0099, 0.7017], ["O", 0.9433, 0.8421, 0.9325], ["O", 0.2182, 0.4727, 0.834], ["O", 0.8333, 0.8564, 0.6486], ["O", 0.8001, 0.1093, 0.8754], ["Si", 0.8726, 0.9293, 0.9431], ["B", 0.9615, 0.0858, 0.8011], ["B", 0.4679, 0.3625, 0.7687], ["O", 0.6876, 0.7257, 0.7896], ["B", 0.9749, 0.6586, 0.6171], ["O", 0.3637, 0.4613, 0.9059], ["O", 0.0562, 0.2631, 0.9305], ["O", 0.1231, 0.2404, 0.7359], ["Si", 0.3025, 0.0802, 0.9369], ["Si", 0.6579, 0.4846, 0.8878], ["O", 0.0596, 0.7405, 0.7246], ["Si", 0.9885, 0.9743, 0.6411], ["Si", 0.8845, 0.4362, 0.7893], ["O", 0.3643, 0.714, 0.6126], ["O", 0.3743, 0.0535, 0.7169], ["O", 0.7471, 0.9098, 0.7572], ["O", 0.0131, 0.4432, 0.9033], ["Si", 0.4723, 0.9907, 0.7265], ["O", 0.7418, 0.391, 0.6772], ["O", 0.028, 0.1324, 0.6514], ["O", 0.1609, 0.3192, 0.6091], ["Si", 0.73, 0.0505, 0.6897], ["B", 0.5921, 0.5962, 0.7049], ["O", 0.7254, 0.4782, 0.8593], ["O", 0.5058, 0.3432, 0.8914], ["Si", 0.1762, 0.2438, 0.7672], ["B", 0.0945, 0.2159, 0.9523], ["Si", 0.7726, 0.8582, 0.7291], ["O", 0.1879, 0.3756, 0.7838], ["O", 0.8847, 0.1972, 0.6106], ["B", 0.1929, 0.2768, 0.712], ["O", 0.0021, 0.07, 0.9611], ["O", 0.0923, 0.914, 0.6424], ["B", 0.6966, 0.4853, 0.6787], ["B", 0.6013, 0.5901, 0.7934], ["O", 0.6959, 0.8834, 0.6083], ["O", 0.6875, 0.3413, 0.9623], ["Si", 0.2646, 0.9959, 0.6389], ["O", 0.6761, 0.3706, 0.6105], ["O", 0.8453, 0.6554, 0.6091], ["O", 0.2852, 0.203, 0.9225], ["O", 0.1852, 0.6037, 0.7379], ["Si", 0.381, 0.7127, 0.9375], ["O", 0.4918, 0.0296, 0.8166], ["O", 0.8303, 0.2194, 0.6898], ["O", 0.747, 0.4904, 0.9147], ["O", 0.5191, 0.4246, 0.9428], ["O", 0.2688, 0.2183, 0.7025], ["Si", 0.5171, 0.8941, 0.8203], ["Si", 0.3223, 0.5227, 0.6861], ["O", 0.7093, 0.0033, 0.6575], ["Si", 0.0661, 0.8013, 0.9317], ["O", 0.5894, 0.8737, 0.794], ["B", 0.7151, 0.8696, 0.7864], ["Si", 0.02, 0.1934, 0.6212], ["O", 0.5661, 0.2721, 0.8232], ["Si", 0.4824, 0.6153, 0.8945], ["O", 0.4894, 0.9664, 0.6081], ["O", 0.9307, 0.5484, 0.6348], ["O", 0.5655, 0.3224, 0.7655], ["O", 0.0075, 0.2019, 0.8188], ["Si", 0.8116, 0.3448, 0.702], ["Si", 0.0328, 0.5894, 0.735], ["B", 0.707, 0.0732, 0.8545], ["O", 0.6803, 0.53, 0.653], ["O", 0.6195, 0.0527, 0.9681], ["O", 0.3662, 0.6264, 0.9647], ["O", 0.3772, 0.8284, 0.7335], ["O", 0.0936, 0.7275, 0.6038], ["Si", 0.5295, 0.0184, 0.9402], ["O", 0.8086, 0.494, 0.8086], ["Si", 0.1056, 0.3682, 0.812]]}, "structure_after_r2scan": {"lattice_angstrom": [[9.567, 5.524, 0.0], [-9.567, 5.524, 0.0], [0.0, 0.0, 48.933]], "sites_fractional": [["Ga", 0.0043, 0.5047, 0.5673], ["Ga", 0.1595, 0.8269, 0.5721], ["Ga", 0.9989, 0.0035, 0.5713], ["Ga", 0.1689, 0.3352, 0.5725], ["Ga", 0.339, 0.6723, 0.573], ["Ga", 0.3272, 0.1553, 0.5764], ["Ga", 0.4937, 0.5041, 0.5757], ["Ga", 0.6701, 0.8394, 0.5736], ["Ga", 0.5001, 0.9976, 0.5725], ["Ga", 0.6664, 0.3365, 0.5762], ["Ga", 0.8311, 0.6677, 0.572], ["Ga", 0.8343, 0.1689, 0.575], ["N", 0.1735, 0.668, 0.5585], ["N", 0.3295, 0.9938, 0.5601], ["N", 0.17, 0.1673, 0.5602], ["N", 0.331, 0.503, 0.56], ["N", 0.503, 0.8332, 0.5592], ["N", 0.4951, 0.3327, 0.5638], ["N", 0.6643, 0.6668, 0.5613], ["N", 0.8343, 0.0054, 0.5593], ["N", 0.6673, 0.1703, 0.5622], ["N", 0.8335, 0.5005, 0.56], ["N", 0.9971, 0.8354, 0.5599], ["N", 0.0005, 0.3354, 0.5597], ["Ga", 0.1693, 0.6679, 0.519], ["Ga", 0.333, 0.9998, 0.5205], ["Ga", 0.1681, 0.1668, 0.5205], ["Ga", 0.3332, 0.5007, 0.5203], ["Ga", 0.5005, 0.8332, 0.52], ["Ga", 0.4984, 0.333, 0.5221], ["Ga", 0.6654, 0.6668, 0.5209], ["Ga", 0.833, 0.0007, 0.5201], ["Ga", 0.6673, 0.1676, 0.5213], ["Ga", 0.8318, 0.4994, 0.5198], ["Ga", 0.9997, 0.8341, 0.5199], ["Ga", 0.9999, 0.332, 0.5198], ["N", 0.0, 0.5, 0.5072], ["N", 0.1667, 0.8333, 0.5072], ["N", 0.0, 0.0, 0.5072], ["N", 0.1667, 0.3333, 0.5072], ["N", 0.3333, 0.6667, 0.5072], ["N", 0.3333, 0.1667, 0.5072], ["N", 0.5, 0.5, 0.5072], ["N", 0.6667, 0.8333, 0.5072], ["N", 0.5, 0.0, 0.5072], ["N", 0.6667, 0.3333, 0.5072], ["N", 0.8333, 0.6667, 0.5072], ["N", 0.8333, 0.1667, 0.5072], ["Ga", 0.0, 0.5, 0.4672], ["Ga", 0.1667, 0.8333, 0.4672], ["Ga", 0.0, 0.0, 0.4672], ["Ga", 0.1667, 0.3333, 0.4672], ["Ga", 0.3333, 0.6667, 0.4672], ["Ga", 0.3333, 0.1667, 0.4672], ["Ga", 0.5, 0.5, 0.4672], ["Ga", 0.6667, 0.8333, 0.4672], ["Ga", 0.5, 0.0, 0.4672], ["Ga", 0.6667, 0.3333, 0.4672], ["Ga", 0.8333, 0.6667, 0.4672], ["Ga", 0.8333, 0.1667, 0.4672], ["N", 0.1667, 0.6667, 0.4542], ["N", 0.3333, 1.0, 0.4542], ["N", 0.1667, 0.1667, 0.4542], ["N", 0.3333, 0.5, 0.4542], ["N", 0.5, 0.8333, 0.4542], ["N", 0.5, 0.3333, 0.4542], ["N", 0.6667, 0.6667, 0.4542], ["N", 0.8333, 1.0, 0.4542], ["N", 0.6667, 0.1667, 0.4542], ["N", 0.8333, 0.5, 0.4542], ["N", 0.0, 0.8333, 0.4542], ["N", 1.0, 0.3333, 0.4542], ["Ga", 0.1667, 0.6667, 0.4142], ["Ga", 0.3333, 1.0, 0.4142], ["Ga", 0.1667, 0.1667, 0.4142], ["Ga", 0.3333, 0.5, 0.4142], ["Ga", 0.5, 0.8333, 0.4142], ["Ga", 0.5, 0.3333, 0.4142], ["Ga", 0.6667, 0.6667, 0.4142], ["Ga", 0.8333, 1.0, 0.4142], ["Ga", 0.6667, 0.1667, 0.4142], ["Ga", 0.8333, 0.5, 0.4142], ["Ga", 0.0, 0.8333, 0.4142], ["Ga", 1.0, 0.3333, 0.4142], ["N", 0.0, 0.5, 0.4011], ["N", 0.1667, 0.8333, 0.4011], ["N", 0.0, 0.0, 0.4011], ["N", 0.1667, 0.3333, 0.4011], ["N", 0.3333, 0.6667, 0.4011], ["N", 0.3333, 0.1667, 0.4011], ["N", 0.5, 0.5, 0.4011], ["N", 0.6667, 0.8333, 0.4011], ["N", 0.5, 0.0, 0.4011], ["N", 0.6667, 0.3333, 0.4011], ["N", 0.8333, 0.6667, 0.4011], ["N", 0.8333, 0.1667, 0.4011], ["Ga", 0.0, 0.5, 0.3611], ["Ga", 0.1667, 0.8333, 0.3611], ["Ga", 0.0, 0.0, 0.3611], ["Ga", 0.1667, 0.3333, 0.3611], ["Ga", 0.3333, 0.6667, 0.3611], ["Ga", 0.3333, 0.1667, 0.3611], ["Ga", 0.5, 0.5, 0.3611], ["Ga", 0.6667, 0.8333, 0.3611], ["Ga", 0.5, 0.0, 0.3611], ["Ga", 0.6667, 0.3333, 0.3611], ["Ga", 0.8333, 0.6667, 0.3611], ["Ga", 0.8333, 0.1667, 0.3611], ["N", 0.1667, 0.6667, 0.348], ["N", 0.3333, 1.0, 0.348], ["N", 0.1667, 0.1667, 0.348], ["N", 0.3333, 0.5, 0.348], ["N", 0.5, 0.8333, 0.348], ["N", 0.5, 0.3333, 0.348], ["N", 0.6667, 0.6667, 0.348], ["N", 0.8333, 1.0, 0.348], ["N", 0.6667, 0.1667, 0.348], ["N", 0.8333, 0.5, 0.348], ["N", 0.0, 0.8333, 0.348], ["N", 1.0, 0.3333, 0.348], ["H", 0.3333, 1.0, 0.3272], ["H", 0.1667, 0.1667, 0.3272], ["H", 0.3333, 0.5, 0.3272], ["H", 0.5, 0.8333, 0.3272], ["H", 0.6667, 0.6667, 0.3272], ["H", 0.6667, 0.1667, 0.3272], ["H", 0.8333, 0.5, 0.3272], ["H", 0.0, 0.8333, 0.3272], ["H", 1.0, 0.3333, 0.3272], ["Ga", 0.0001, 0.495, 0.9953], ["Ga", 0.1601, 0.8302, 0.9959], ["Ga", 0.0042, 0.0093, 0.9997], ["Ga", 0.1722, 0.3317, 0.0026], ["Ga", 0.3366, 0.665, 0.9999], ["Ga", 0.3266, 0.1565, 0.0005], ["Ga", 0.5034, 0.5019, 0.0026], ["Ga", 0.6714, 0.8351, 0.9994], ["Ga", 0.5083, 0.0019, 0.0005], ["Ga", 0.6708, 0.3348, 0.9987], ["Ga", 0.8286, 0.6615, 0.9977], ["Ga", 0.8316, 0.1689, 0.0054], ["N", 0.1658, 0.6633, 0.0106], ["N", 0.3346, 0.991, 0.0125], ["N", 0.1674, 0.1632, 0.0155], ["N", 0.3366, 0.4988, 0.0143], ["N", 0.5045, 0.8329, 0.0128], ["N", 0.4973, 0.3295, 0.0115], ["N", 0.6666, 0.6682, 0.014], ["N", 0.8356, 0.004, 0.0138], ["N", 0.6689, 0.1729, 0.015], ["N", 0.8395, 0.501, 0.012], ["N", 0.9948, 0.8354, 0.0109], ["N", 0.0033, 0.3338, 0.0132], ["Ga", 0.1657, 0.6661, 0.0512], ["Ga", 0.3327, 0.9972, 0.0523], ["Ga", 0.1663, 0.1655, 0.054], ["Ga", 0.334, 0.5005, 0.0537], ["Ga", 0.5008, 0.8331, 0.0525], ["Ga", 0.4995, 0.3321, 0.0525], ["Ga", 0.6675, 0.6675, 0.0532], ["Ga", 0.8339, 0.9995, 0.0535], ["Ga", 0.6659, 0.1677, 0.0541], ["Ga", 0.8353, 0.5007, 0.0518], ["Ga", 0.9992, 0.8334, 0.0516], ["Ga", 0.0012, 0.3354, 0.0532], ["N", 0.0, 0.5, 0.0662], ["N", 0.1667, 0.8333, 0.0662], ["N", 0.0, 0.0, 0.0662], ["N", 0.1667, 0.3333, 0.0662], ["N", 0.3333, 0.6667, 0.0662], ["N", 0.3333, 0.1667, 0.0662], ["N", 0.5, 0.5, 0.0662], ["N", 0.6667, 0.8333, 0.0662], ["N", 0.5, 0.0, 0.0662], ["N", 0.6667, 0.3333, 0.0662], ["N", 0.8333, 0.6667, 0.0662], ["N", 0.8333, 0.1667, 0.0662], ["Ga", 0.0, 0.5, 0.1062], ["Ga", 0.1667, 0.8333, 0.1062], ["Ga", 0.0, 0.0, 0.1062], ["Ga", 0.1667, 0.3333, 0.1062], ["Ga", 0.3333, 0.6667, 0.1062], ["Ga", 0.3333, 0.1667, 0.1062], ["Ga", 0.5, 0.5, 0.1062], ["Ga", 0.6667, 0.8333, 0.1062], ["Ga", 0.5, 0.0, 0.1062], ["Ga", 0.6667, 0.3333, 0.1062], ["Ga", 0.8333, 0.6667, 0.1062], ["Ga", 0.8333, 0.1667, 0.1062], ["N", 0.1667, 0.6667, 0.1192], ["N", 0.3333, 1.0, 0.1192], ["N", 0.1667, 0.1667, 0.1192], ["N", 0.3333, 0.5, 0.1192], ["N", 0.5, 0.8333, 0.1192], ["N", 0.5, 0.3333, 0.1192], ["N", 0.6667, 0.6667, 0.1192], ["N", 0.8333, 1.0, 0.1192], ["N", 0.6667, 0.1667, 0.1192], ["N", 0.8333, 0.5, 0.1192], ["N", 0.0, 0.8333, 0.1192], ["N", 1.0, 0.3333, 0.1192], ["Ga", 0.1667, 0.6667, 0.1592], ["Ga", 0.3333, 1.0, 0.1592], ["Ga", 0.1667, 0.1667, 0.1592], ["Ga", 0.3333, 0.5, 0.1592], ["Ga", 0.5, 0.8333, 0.1592], ["Ga", 0.5, 0.3333, 0.1592], ["Ga", 0.6667, 0.6667, 0.1592], ["Ga", 0.8333, 1.0, 0.1592], ["Ga", 0.6667, 0.1667, 0.1592], ["Ga", 0.8333, 0.5, 0.1592], ["Ga", 0.0, 0.8333, 0.1592], ["Ga", 1.0, 0.3333, 0.1592], ["N", 0.0, 0.5, 0.1723], ["N", 0.1667, 0.8333, 0.1723], ["N", 0.0, 0.0, 0.1723], ["N", 0.1667, 0.3333, 0.1723], ["N", 0.3333, 0.6667, 0.1723], ["N", 0.3333, 0.1667, 0.1723], ["N", 0.5, 0.5, 0.1723], ["N", 0.6667, 0.8333, 0.1723], ["N", 0.5, 0.0, 0.1723], ["N", 0.6667, 0.3333, 0.1723], ["N", 0.8333, 0.6667, 0.1723], ["N", 0.8333, 0.1667, 0.1723], ["Ga", 0.0, 0.5, 0.2123], ["Ga", 0.1667, 0.8333, 0.2123], ["Ga", 0.0, 0.0, 0.2123], ["Ga", 0.1667, 0.3333, 0.2123], ["Ga", 0.3333, 0.6667, 0.2123], ["Ga", 0.3333, 0.1667, 0.2123], ["Ga", 0.5, 0.5, 0.2123], ["Ga", 0.6667, 0.8333, 0.2123], ["Ga", 0.5, 0.0, 0.2123], ["Ga", 0.6667, 0.3333, 0.2123], ["Ga", 0.8333, 0.6667, 0.2123], ["Ga", 0.8333, 0.1667, 0.2123], ["N", 0.1667, 0.6667, 0.2254], ["N", 0.3333, 1.0, 0.2254], ["N", 0.1667, 0.1667, 0.2254], ["N", 0.3333, 0.5, 0.2254], ["N", 0.5, 0.8333, 0.2254], ["N", 0.5, 0.3333, 0.2254], ["N", 0.6667, 0.6667, 0.2254], ["N", 0.8333, 1.0, 0.2254], ["N", 0.6667, 0.1667, 0.2254], ["N", 0.8333, 0.5, 0.2254], ["N", 0.0, 0.8333, 0.2254], ["N", 1.0, 0.3333, 0.2254], ["H", 0.3333, 1.0, 0.2462], ["H", 0.1667, 0.1667, 0.2462], ["H", 0.3333, 0.5, 0.2462], ["H", 0.5, 0.8333, 0.2462], ["H", 0.6667, 0.6667, 0.2462], ["H", 0.6667, 0.1667, 0.2462], ["H", 0.8333, 0.5, 0.2462], ["H", 0.0, 0.8333, 0.2462], ["H", 1.0, 0.3333, 0.2462], ["Si", 0.0968, 0.5983, 0.8998], ["O", 0.1804, 0.9349, 0.9218], ["O", 0.1892, 0.3006, 0.9672], ["O", 0.682, 0.3143, 0.7222], ["O", 0.3188, 0.6722, 0.6998], ["Si", 0.6889, 0.8772, 0.6416], ["O", 0.5819, 0.9999, 0.912], ["O", 0.3448, 0.7669, 0.8285], ["B", 0.3794, 0.8563, 0.6214], ["O", 0.217, 0.6216, 0.9213], ["B", 0.5701, 0.1696, 0.8268], ["O", 0.0423, 0.1095, 0.7834], ["Si", 0.6634, 0.4604, 0.9464], ["O", 0.5886, 0.5381, 0.82], ["O", 0.4563, 0.5342, 0.6947], ["O", 0.1608, 0.6403, 0.8694], ["O", 0.5986, 0.9455, 0.848], ["O", 0.2428, 0.0637, 0.9688], ["O", 0.3132, 0.0913, 0.666], ["O", 0.0703, 0.7499, 0.9632], ["Si", 0.2562, 0.086, 0.6973], ["Si", 0.396, 0.3514, 0.9161], ["B", 0.2878, 0.7137, 0.7241], ["Si", 0.9536, 0.3446, 0.9314], ["O", 0.0069, 0.4678, 0.7988], ["O", 0.6785, 0.5665, 0.7002], ["O", 0.0903, 0.973, 0.6997], ["O", 0.8176, 0.9879, 0.917], ["O", 0.4626, 0.549, 0.6101], ["O", 0.8914, 0.8502, 0.7283], ["O", 0.7311, 0.5957, 0.9659], ["O", 0.7969, 0.2151, 0.9269], ["O", 0.1858, 0.3929, 0.7001], ["O", 0.0195, 0.6826, 0.9095], ["O", 0.5451, 0.7394, 0.6503], ["Si", 0.4167, 0.6233, 0.6325], ["O", 0.3745, 0.854, 0.9451], ["O", 0.4857, 0.7214, 0.917], ["Si", 0.6645, 0.4515, 0.8279], ["O", 0.7327, 0.8549, 0.9646], ["Si", 0.6335, 0.266, 0.7538], ["O", 0.6832, 0.1899, 0.8423], ["O", 0.2907, 0.0844, 0.6112], ["O", 0.3209, 0.2681, 0.769], ["O", 0.9229, 0.5712, 0.7595], ["O", 0.7906, 0.0008, 0.7071], ["B", 0.0056, 0.8603, 0.7165], ["O", 0.4925, 0.513, 0.7762], ["O", 0.6073, 0.6112, 0.8876], ["O", 0.3994, 0.6364, 0.8659], ["O", 0.4437, 0.1122, 0.9338], ["Si", 0.7489, 0.0805, 0.9072], ["O", 0.767, 0.3097, 0.7732], ["O", 0.6256, 0.7379, 0.7176], ["O", 0.9409, 0.4953, 0.7081], ["O", 0.2949, 0.8703, 0.6395], ["O", 0.2982, 0.5309, 0.6543], ["Si", 0.2729, 0.6329, 0.8487], ["O", 0.9928, 0.0338, 0.6091], ["O", 0.5413, 0.098, 0.7522], ["O", 0.8131, 0.9903, 0.8041], ["O", 0.9749, 0.423, 0.9604], ["Si", 0.7626, 0.4947, 0.6339], ["O", 0.5631, 0.0259, 0.7007], ["O", 0.9192, 0.8306, 0.9342], ["O", 0.1916, 0.484, 0.8328], ["O", 0.8257, 0.8635, 0.6504], ["O", 0.783, 0.1142, 0.8755], ["Si", 0.8558, 0.9273, 0.943], ["B", 0.9389, 0.103, 0.8012], ["B", 0.4552, 0.3779, 0.7704], ["O", 0.6733, 0.7403, 0.7922], ["B", 0.9719, 0.6586, 0.618], ["O", 0.3463, 0.4572, 0.9056], ["O", 0.0409, 0.26, 0.9301], ["O", 0.1199, 0.2352, 0.7368], ["Si", 0.2842, 0.0772, 0.9369], ["Si", 0.6425, 0.4839, 0.8879], ["O", 0.0416, 0.7598, 0.7193], ["Si", 0.9818, 0.9758, 0.6421], ["Si", 0.8744, 0.4647, 0.7856], ["O", 0.3558, 0.7155, 0.6134], ["O", 0.3477, 0.0486, 0.7169], ["O", 0.7287, 0.9207, 0.7584], ["O", 0.9852, 0.4347, 0.9037], ["Si", 0.4595, 0.0025, 0.7263], ["O", 0.7342, 0.4158, 0.6728], ["O", 0.025, 0.1356, 0.652], ["O", 0.1594, 0.3194, 0.6096], ["Si", 0.7151, 0.0649, 0.6891], ["B", 0.587, 0.6179, 0.7048], ["O", 0.7139, 0.4787, 0.8598], ["O", 0.4917, 0.3407, 0.8919], ["Si", 0.1649, 0.2478, 0.7689], ["B", 0.0811, 0.214, 0.9517], ["Si", 0.7615, 0.8798, 0.73], ["O", 0.1762, 0.3856, 0.7826], ["O", 0.883, 0.2004, 0.6113], ["B", 0.1917, 0.2863, 0.7134], ["O", 0.9897, 0.0675, 0.9608], ["O", 0.0831, 0.912, 0.6428], ["B", 0.6872, 0.5124, 0.6766], ["B", 0.5881, 0.6044, 0.7958], ["O", 0.6902, 0.887, 0.6089], ["O", 0.6719, 0.3367, 0.962], ["Si", 0.2556, 0.9965, 0.6393], ["O", 0.6831, 0.3683, 0.613], ["O", 0.8448, 0.6524, 0.6098], ["O", 0.2659, 0.1994, 0.9227], ["O", 0.1656, 0.6288, 0.7373], ["Si", 0.3621, 0.705, 0.9372], ["O", 0.4747, 0.0408, 0.8171], ["O", 0.8122, 0.2349, 0.687], ["O", 0.729, 0.4936, 0.9156], ["O", 0.4958, 0.4146, 0.9435], ["O", 0.2738, 0.2376, 0.7023], ["Si", 0.4963, 0.9036, 0.821], ["Si", 0.313, 0.5338, 0.6879], ["O", 0.6972, 0.0077, 0.6577], ["Si", 0.0453, 0.795, 0.9329], ["O", 0.5663, 0.8801, 0.7948], ["B", 0.6955, 0.8813, 0.7878], ["Si", 0.0175, 0.1948, 0.6217], ["O", 0.5582, 0.2854, 0.8218], ["Si", 0.4619, 0.6101, 0.8931], ["O", 0.4803, 0.9673, 0.6087], ["O", 0.9338, 0.5583, 0.6378], ["O", 0.559, 0.3508, 0.763], ["O", 0.9779, 0.2258, 0.8165], ["Si", 0.7975, 0.3622, 0.699], ["Si", 0.0146, 0.6132, 0.7322], ["B", 0.6894, 0.0811, 0.8546], ["O", 0.6737, 0.553, 0.6507], ["O", 0.595, 0.0445, 0.9672], ["O", 0.3666, 0.6318, 0.9652], ["O", 0.3765, 0.8411, 0.7347], ["O", 0.0909, 0.7224, 0.6041], ["Si", 0.5063, 0.0096, 0.9392], ["O", 0.8003, 0.5089, 0.8083], ["Si", 0.0873, 0.3882, 0.8089]]}, "definitions": "The barrier for holes is the channel's valence edge less the insulator's, and that for electrons is the insulator's conduction edge less the channel's. By our own rule, the glass's valence edge passes over one filled level for every 20 anions, which in oxides usually puts it 0.2 to 0.7 eV under the highest, and with nitrogen can put it further. Its conduction edge passes over up to as many empty levels that are spread over fewer than ten atoms.", "run_times": ["r²SCAN and HSE06 on the channel's crystal (4 atoms): 11 s on 16 vCPUs (Intel Xeon).", "melt, quench and vibrations of the glass with PET-MAD, 6 runs (114 atoms): 1,410 to 1,624 s each on 4 vCPUs (Intel Xeon).", "r²SCAN relaxation of the glass in the DFT code, 6 runs (114 atoms): 111 to 487 s each on 16 vCPUs (AMD EPYC, Intel Xeon).", "levels of the glass in the DFT code, once with HSE06 and twice with dielectric-dependent PBE0, 6 runs (114 atoms): 190 to 343 s each on 16 vCPUs (AMD EPYC).", "melt and quench of the insulator on the channel with PET-MAD, 10 runs (308 atoms): 949 to 1,938 s each on 16 vCPUs (AMD EPYC, Intel Xeon).", "r²SCAN relaxation of the stack in the DFT code, 10 runs (398 atoms): 405 to 682 s each on 16 vCPUs (AMD EPYC, Intel Xeon)."]}